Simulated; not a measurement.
{"formula": "Ca(HSeO4)2·H2O", "space_group": "P2_1/c", "property": "refractive index and optical absorption", "method": {"name": "r²SCAN+rVV10 by independent particles, moved to HSE06's gap, without excitons, local fields, phonons or spin–orbit coupling", "program": "dft", "known_error": "In our tests on 54 crystals with direct gaps over 1.2 eV, it missed the refractive index measured below the gap by 3% on average, while Abbe numbers were about a quarter too high, and absorption near the edge was often only half the measured."}, "notes": ["Local fields would lower the index and the absorption most for light polarised perpendicular to its chains.", "The remaining notes are on the crystal's structure and ground state.", "The gap in r²SCAN+rVV10 is typically 20 to 30% too narrow, by our tests."], "values": {"refractive_index_at_long_wavelengths": 1.68, "electronic_permittivity": 2.84, "refractive_index_at_589_nm": 1.7, "refractive_index_at_589_nm_by_polarisation": {"along b": 1.69, "at 20° from c": 1.69, "at 18° from a": 1.73}, "birefringence_at_long_wavelengths": 0.041, "birefringence_at_589_nm": 0.042, "abbe_number": 58, "onset_of_direct_absorption_at_1_per_μm_eV": 6.37, "onset_above_band_gap_eV": 0.54, "onset_of_direct_absorption_at_10_per_μm_eV": 6.9, "direct_absorption_at_589_nm_per_μm": 0, "efficiency_of_an_ideal_solar_cell_0.5_μm_thick_by_direct_absorption_percent": 0.0}, "structure": {"cell": {"a": 5.743, "b": 14.903, "c": 8.072, "beta": 92}, "sites": [["Ca", "4e", 0.2221, 0.1038, 0.0766], ["H", "4e", 0.1471, 0.2003, 0.5001], ["H", "4e", 0.1627, 0.205, 0.6919], ["H", "4e", 0.2586, 0.5086, 0.9639], ["H", "4e", 0.4861, 0.7043, 0.9083], ["Se", "4e", 0.239, 0.5765, 0.2193], ["Se", "4e", 0.2787, 0.6324, 0.7089], ["O", "4e", 0.0041, 0.6358, 0.1824], ["O", "4e", 0.0235, 0.665, 0.6385], ["O", "4e", 0.2041, 0.5259, 0.3972], ["O", "4e", 0.2462, 0.0119, 0.5818], ["O", "4e", 0.2348, 0.2281, 0.5925], ["O", "4e", 0.2743, 0.5258, 0.7596], ["O", "4e", 0.3146, 0.6887, 0.8929], ["O", "4e", 0.4783, 0.6338, 0.2164], ["O", "4e", 0.4962, 0.6589, 0.5971]], "relaxed_in": "r²SCAN+rVV10", "starting_structure": "a calculated one from the Materials Project"}, "ground_state": {"method": "r²SCAN+rVV10", "program": "dft", "energy_above_hull_meV_per_atom": 1, "magnetic_order": "none"}, "notes_on_the_results": {"notes": ["Every transition is moved up by 1.39 eV, which makes the least direct gap 5.83 eV, as in HSE06. That is also its band gap.", "The transition across r²SCAN+rVV10's least direct gap, at Γ, is forbidden or nearly so: its Kane energy 2|p|²/m is under 0.01 eV. The first transition at that point whose mean Kane energy is 1 eV or more lies 0.72 eV higher.", "Direct absorption that is under 1 per μm, but can still matter in a thick piece, begins at the least direct gap of 5.83 eV.", "Some polarisation reaches 1 per μm at 6.24 eV, and at 6.59 eV all of them do, a spread of 0.35 eV. The first polarisation lies at 13° from a and the last at 24° from c, 52° apart.", "Up to 13 eV, the mean ε₂, smoothed by 0.1 eV, has peaks of 2.0 at 8.0 eV, 3.6 at 10.6 eV and 3.4 at 12.1 eV.", "The onsets share the error of HSE06's gap. In our tests on crystals other than halides to which it gave 4 to 6 eV, HSE06 missed 14 measured band gaps by 0.4 eV on average, nearly always too narrow, and 28 edges of absorption by as much, either way."]}, "run_times": {"this_property": ["HSE06 single point with band energies (64 atoms, 8 k-points, bands at 4 k-points): 41 s on 32 vCPUs (Intel Xeon).", "r²SCAN+rVV10 single point with independent-particle optics (64 atoms, 24 k-points, 12-point k-mesh for the optics, 382 bands, k·p interpolation between the k-points): 53 s on 16 vCPUs (AMD EPYC).", "r²SCAN+rVV10 single point with independent-particle optics (64 atoms, 24 k-points, 1 k-point for the optics, 119 empty bands): 33 s on 16 vCPUs (AMD EPYC).", "Together these used 45 vCPU-minutes."]}}